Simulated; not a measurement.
{"fragment": "CH2CH", "formula": "C2H3", "face": "CoSi₂(110)", "about": "Part of a network of reactions for the thermal atomic layer deposition of CoSi2 on itself. The slab was cut from the crystal at rev-vdW-DF2's lattice (a = 5.349 Å), and is 7.6 Å thick, with its lowest 60% of atoms held and Co and Si outermost. In rev-vdW-DF2 its surface energy is 16% above that of the lowest face that was tried, (111), at chemical potentials midway between those of the film's equilibria with its two neighbouring solids. In rev-vdW-DF2's tests of this slab with Cl, CO and an adatom, a finer k-mesh than the energies' moved an energy of adsorption by up to 0.03 eV (1.8%), a wider cell (where the site was the same) by 0.02 eV (1.3%), and more held layers by 0.03 eV (1.8%), where the percentages are of those energies' mean size.", "method": "Plane-wave PAW DFT. rev-vdW-DF2 made the structures and vibrations, from starts that learned potentials proposed, and r²SCAN+rVV10, optB88-vdW and RPBE are single points on those structures. optB88-vdW is close kin to rev-vdW-DF2, so their agreement shows little, and RPBE has no dispersion, so it binds large fragments too weakly. A star marks what is adsorbed. Each fragment is alone in its cell on a clean face, where a film that grows is crowded and rough. Energies are electronic, with no zero-point energy unless they say so. The slab is Co30Si60, with its lowest 54 atoms held, in a cell of 1.21 nm² by 22.5 Å, with a dipole correction. Its k-mesh is 2×2 shifted for structures and 3×3 shifted for energies, which are extrapolated from a Gaussian smearing of 0.2 eV. Each energy had a search for lower electronic states. rev-vdW-DF2's also tested for a magnet, and the other methods have spin only where it found one. Free molecules and solids were relaxed in rev-vdW-DF2 too, in cells and meshes of their own, and each method has one cutoff for them and the slab. Atoms count as bonded within 1.22 times the sum of their covalent radii plus 0.1 Å, and hollows of different stacking aren't told apart. Wavenumbers are with the slab held still, so by the reduced mass the stretch of a bond to one of its atoms is too low, by up to about half where that atom is much the lighter.", "search": "The learned potential PET-MAD relaxed 40 starts, which were made by docking it at random sites. It then tried 16 changes to the lowest. Another learned potential relaxed 96 more starts. DFT relaxed 4 of the proposed structures.", "known_errors": ["Against 9 binding energies of H, O and small molecules on Ru, Rh and Ir, derived from measurements, the mean absolute error was 0.33 eV (29% of the mean size) in rev-vdW-DF2, 0.49 (43%) in r²SCAN+rVV10, 0.33 (29%) in optB88-vdW and 0.29 (25%) in RPBE. In rev-vdW-DF2, all of them were too strong. RPBE's error is mostly that of NH₃ and two alkanes, which it binds too weakly or not at all. In rev-vdW-DF2, 7 differences between them of over 0.2 eV (0.61 on average) were 25% off, and 100% had the right sign. So rev-vdW-DF2 missed our pass mark (0.2 eV and 25%, with differences under 50% off and 85% right in sign). Trends between faces are barely tested. No measured case had a halogen, a precursor or a large ligand, or was on Mo or a compound.", "A random 75 early fragments were searched again, about three times as hard and from another seed. In rev-vdW-DF2 that found a state over 0.1 eV lower (3% of a mean formation energy) in 6 of them, by at most 0.8 eV. The larger ones among them had had about 50 to 65 starts on PET-MAD, where later ones have 112."], "formation_energy_eV": {"reaction": "2 CH4(g) → CH2CH* + 2.5 H2(g)", "rev-vdW-DF2": 1.48, "r²SCAN+rVV10": 1.59, "optB88-vdW": 1.47, "RPBE": 2.16, "range": "0.69 eV, 41% of their mean size (0.12 eV without RPBE)", "signs": "agree"}, "in_rev-vdW-DF2": {"bonded": "C to 1 Co and 1 Si; C to 1 Co", "bonds_to_the_slab_Å": {"C1–Si(s)": [1.87], "C1–Co(s)": [2.07], "C3–Co(s)": [2.12]}, "own_bonds_Å": {"C1–H2": 1.1, "C1–C3": 1.41, "C3–H4": 1.09, "C3–H5": 1.09}, "bader_charge_e": -0.83, "bader_charges_e": {"C1": -0.83, "H2": 0.04, "C3": -0.13, "H4": 0.04, "H5": 0.04}, "work_function_eV": {"clean": 5.09, "with_it": 4.87}, "d_band_centre_of_the_bonded_atoms_when_clean_eV": -1.17, "largest_move_of_a_slab_atom_Å": 0.22, "wavenumbers_cm-1": "140 230 301 416 557 674 869 900 942 1171 1265 1448 3000 3015 3090", "poses_and_their_eV_above_it_on_the_structures_mesh": [["C to 1 Co and 1 Si; C to 1 Co", 0.0], ["C to 1 Co and 1 Si (×2)", 0.07], ["C to 2 Si; C to 1 Co and 1 Si", 0.59]], "structure_Å": "C1 0.00 0.00 1.45; H2 -1.06 0.24 1.63; C3 1.00 0.66 2.19; H4 0.71 1.46 2.88; H5 1.95 0.18 2.41; Co(s) 1.01 1.26 0.15; Si(s) 0.45 -1.16 0.06"}, "run_times": ["a search for a fragment's poses with the learned potential PET-MAD (95 atoms): 226 s on 16 vCPUs (AMD EPYC).", "relaxations with a learned potential, and not DFT (95 atoms): 13 s on one shared H100.", "rev-vdW-DF2 relaxation of a slab, 5 runs (90 to 95 atoms): 25 to 599 s each on 16 vCPUs (AMD EPYC, Intel Xeon).", "rev-vdW-DF2 single point on a slab, with a search for lower electronic states, 4 runs (90 to 95 atoms): 28 to 261 s each on 16 vCPUs (AMD EPYC).", "r²SCAN+rVV10 single point on a slab, with a search for lower electronic states, 2 runs (90 to 95 atoms): 234 to 241 s each on 16 vCPUs (Intel Xeon).", "optB88-vdW single point on a slab, with a search for lower electronic states, 2 runs (90 to 95 atoms): 34 to 46 s each on 16 vCPUs (AMD EPYC, Intel Xeon).", "RPBE single point on a slab, with a search for lower electronic states, 2 runs (90 to 95 atoms): 34 to 50 s each on 16 vCPUs (AMD EPYC, Intel Xeon).", "rev-vdW-DF2 force constants of an adsorbate by finite differences in the DFT code (95 atoms): 570 s on 16 vCPUs (Intel Xeon)."]}